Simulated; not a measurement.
{"formula": "CoVO3", "space_group": "P-1", "property": "phonon spectrum", "method": {"name": "harmonic phonons by finite displacements in r²SCAN+U", "program": "The DFT code for the forces and phonopy 4.13 for the interpolation, with our own scripts for the force constants and sums", "known_error": "In our tests of r²SCAN on magnetic insulators, mostly with a U, the highest optical frequency at Γ, without any longitudinal shift, was typically 1% from the measured one and at worst 35% (17 crystals), and the entropy, which lacks the spins' part, up to 22% too low (4)."}, "notes": ["The force constants are from frozen waves at 8 distinct wavevectors, on a superlattice that is at least 9 Å across.", "The LO–TO splitting is from Born charges and ε∞ found by perturbation theory with PBEsol+U, on the crystal as relaxed in PBEsol+U, with a U of 3.32 eV on Co and 2.4 eV on V, so the longitudinal modes and the highest frequency are less sure than the rest.", "The optical frequencies at Γ are without the shift of the longitudinal modes.", "On a superlattice under 10 Å across the displacements may be off by 5% or more, since it has few of the long waves on which they rest.", "The sums over the modes are given whether or not the crystal survives to each temperature, and leave out anharmonicity, thermal expansion and the spins' part.", "An instability between the calculated wavevectors could be missed, as could a weak one to a uniform strain.", "The Debye temperature is that of a Debye spectrum with the same mean frequency, and can lie far from the usual one, which rests on the sound waves.", "The dispersion's lines are in the reciprocal axes of the conventional cell, and run from Γ up to the wave that doubles the primitive cell. A point with * is interpolated, which is least sure for the lowest branches, and can make a real mode imaginary. At ζ = 0 the longitudinal modes have their shift for that direction. On a superlattice under 10 Å across, a low mode with * can be off by half or more, as one was in our test of HfVGe.", "Wavevectors q are in the reciprocal axes of the conventional cell.", "The remaining notes are on the crystal's structure and ground state.", "In our tests on oxides, the gap in r²SCAN with a U missed measured ones by 0.5 eV on average, and was about as often too wide as too narrow.", "r²SCAN+U can choose the wrong magnetic order, or give one to a crystal that really has none."], "structure": {"cell": {"a": 4.921, "b": 5.04, "c": 5.415, "alpha": 62.44, "beta": 89.76, "gamma": 61.56}, "sites": [["Co", "2i", 0.15, 0.2125, 0.4296], ["V", "2i", 0.3553, 0.7841, 0.0524], ["O", "2i", 0.0739, 0.711, 0.2341], ["O", "2i", 0.2696, 0.6686, 0.7652], ["O", "2i", 0.4647, 0.9857, 0.2386]], "relaxed_in": "r²SCAN+U (U = 2.3 eV on Co and 1 eV on V)", "starting_structure": "a calculated one from the Materials Project"}, "values": {"has_imaginary_modes": false, "highest_frequency_cm-1": 772, "optical_frequencies_at_gamma_cm-1": [158, 201, 208, 215, 226, 237, 251, 252, 286, 295, 305, 363, 363, 387, 400, 409, 436, 451, 467, 473, 490, 542, 572, 598, 630, 687, 702], "highest_longitudinal_frequency_at_gamma_cm-1": 771, "frequencies_at_zone_boundary_cm-1": {"q = (0, 0, 1/2)": [109, 115, 136, 146, 160, 206, 223, 230, 235, 258, 277, 292, 308, 329, 359, 363, 376, 387, 396, 410, 449, 484, 500, 555, 558, 576, 609, 632, 681, 751], "q = (1/2, 1/2, 1/2)": [113, 147, 149, 155, 174, 189, 195, 222, 230, 262, 281, 288, 319, 325, 342, 353, 360, 377, 433, 439, 441, 493, 507, 522, 549, 570, 631, 656, 705, 722], "q = (0, 1/2, 0)": [120, 134, 151, 159, 165, 192, 200, 204, 237, 242, 257, 287, 291, 328, 341, 364, 379, 387, 426, 444, 456, 471, 495, 543, 568, 585, 625, 654, 690, 722], "q = (1/2, 0, 0)": [121, 122, 126, 157, 181, 188, 208, 219, 247, 258, 279, 289, 299, 314, 349, 353, 366, 396, 425, 428, 443, 460, 464, 505, 563, 581, 613, 670, 733, 740], "q = (0, 1/2, 1/2)": [123, 132, 133, 154, 176, 180, 220, 227, 242, 255, 264, 281, 295, 319, 324, 344, 386, 411, 421, 433, 443, 478, 502, 537, 569, 573, 659, 661, 696, 705], "q = (1/2, 1/2, 0)": [128, 133, 142, 148, 151, 181, 219, 244, 260, 267, 268, 292, 318, 326, 329, 332, 360, 378, 420, 435, 469, 475, 478, 503, 579, 595, 634, 638, 678, 771], "q = (1/2, 0, 1/2)": [128, 140, 151, 153, 176, 177, 197, 218, 248, 253, 285, 300, 309, 317, 364, 367, 377, 383, 385, 426, 455, 460, 520, 552, 556, 569, 652, 654, 660, 760]}, "dispersion_cm-1": {"(ζ, 0, 0)": {"ζ = 0": [0, 0, 0, 158, 201, 209, 215, 226, 237, 252, 252, 295, 305, 319, 363, 373, 392, 400, 416, 436, 467, 467, 474, 490, 563, 598, 630, 672, 702, 727], "ζ = 1/4*": [67, 76, 147, 156, 187, 198, 203, 221, 234, 244, 266, 290, 304, 324, 359, 367, 377, 395, 419, 436, 449, 466, 469, 498, 561, 603, 608, 671, 717, 738], "ζ = 1/2": [121, 122, 126, 157, 181, 188, 208, 219, 247, 258, 279, 289, 299, 314, 349, 353, 366, 396, 425, 428, 443, 460, 464, 505, 563, 581, 613, 670, 733, 740]}, "(0, ζ, 0)": {"ζ = 0": [0, 0, 0, 158, 201, 215, 215, 226, 237, 252, 257, 288, 295, 305, 363, 372, 400, 404, 436, 438, 467, 469, 490, 499, 544, 598, 630, 640, 702, 708], "ζ = 1/4*": [81, 88, 142, 151, 176, 192, 198, 218, 232, 245, 266, 282, 301, 320, 361, 366, 380, 398, 432, 439, 460, 467, 495, 519, 557, 597, 625, 646, 686, 727], "ζ = 1/2": [120, 134, 151, 159, 165, 192, 200, 204, 237, 242, 257, 287, 291, 328, 341, 364, 379, 387, 426, 444, 456, 471, 495, 543, 568, 585, 625, 654, 690, 722]}, "(0, 0, ζ)": {"ζ = 0": [0, 0, 0, 158, 201, 215, 224, 235, 237, 252, 279, 295, 300, 305, 363, 364, 389, 400, 411, 436, 452, 467, 490, 506, 548, 598, 620, 630, 702, 726], "ζ = 1/4*": [66, 67, 127, 155, 178, 186, 220, 236, 249, 262, 274, 284, 306, 322, 362, 366, 380, 394, 401, 424, 447, 480, 495, 521, 560, 587, 620, 629, 689, 741], "ζ = 1/2": [109, 115, 136, 146, 160, 206, 223, 230, 235, 258, 277, 292, 308, 329, 359, 363, 376, 387, 396, 410, 449, 484, 500, 555, 558, 576, 609, 632, 681, 751]}}, "density_of_states": {"bin_width_cm-1": 40, "percent_of_modes": [0, 1, 3, 8, 8, 9, 7, 9, 7, 8, 6, 7, 5, 3, 5, 4, 4, 3, 3, 0]}, "mean_frequency_cm-1": 371, "mean_frequency_by_element_cm-1": {"Co": 204, "V": 313, "O": 445}, "debye_temperature_of_the_mean_frequency_K": 711, "widest_gap_cm-1": 0, "zero_point_energy_meV_per_atom": 68.9, "vibrational_free_energy_meV_per_atom": {"50 K": 69, "100 K": 68, "200 K": 61, "298 K": 47, "600 K": -32, "1000 K": -193}, "vibrational_entropy_J_per_K_mol_atoms": {"50 K": 0.6, "100 K": 3.2, "200 K": 10.5, "298 K": 17.2, "600 K": 32.1, "1000 K": 44.3}, "isochoric_heat_capacity_J_per_K_mol_atoms": {"50 K": 1.7, "100 K": 6.6, "200 K": 14.6, "298 K": 18.9, "600 K": 23.1, "1000 K": 24.2}, "isochoric_specific_heat_at_298_K_J_per_g_K": 0.597, "mean_on_site_force_constant_N_per_m": {"Co": 170, "V": 371, "O": 211}, "rms_displacement_along_one_axis_at_298_K_Å": {"Co": 0.07, "V": 0.062, "O": 0.074}, "rms_displacement_along_one_axis_at_0_K_Å": {"Co": 0.04, "V": 0.038, "O": 0.053}, "rms_displacement_by_axis_at_298_K_Å": {"Co": {"a": 0.066, "b": 0.069, "c": 0.072}, "V": {"a": 0.061, "b": 0.061, "c": 0.064}, "O": {"a": 0.07, "b": 0.072, "c": 0.076}}}, "ground_state": {"method": "r²SCAN+U", "program": "dft", "energy_above_hull_meV_per_atom": 15, "magnetic_order": "antiferromagnetic"}, "notes_on_the_results": {"notes": ["The zone's boundary is listed only where a wave doubles the cell. The softest mode there has 52% of its kinetic energy on V, 32% on O and 16% on Co, and moves the atoms mostly along b. V moves furthest.", "The spectrum has no gap wider than 6 cm⁻¹.", "The forces are those of its calculated antiferromagnetic order at 0 K."]}, "run_times": {"this_property": ["r²SCAN+U single point, 145 runs (spin-polarised): from 31 s (20 atoms, 144 k-points) to 3.1 min (40 atoms, 72 k-points) on 16 vCPUs, summing to 3.6 h.", "PBEsol+U single point, 4 runs (20 atoms, spin-polarised): from 11 s (32 k-points, light settings) to 26 s (48 k-points) on 4 vCPUs (AMD EPYC), summing to 64 s.", "PBEsol+U single point (20 atoms, 224 k-points, spin-polarised): 22 s on 16 vCPUs (AMD EPYC).", "PBEsol+U search for the lowest filling of the orbitals, 2 runs (20 atoms, 18 k-points, spin-polarised, light settings): 9 to 79 s each on 4 vCPUs (AMD EPYC).", "PBEsol+U relaxation (20 atoms, 48 k-points, spin-polarised, 10 steps): 15 s on 16 vCPUs (AMD EPYC).", "PBEsol+U single point with band energies, 3 runs (20 atoms, 224 k-points, spin-polarised): from 22 s (bands at 45 k-points) to 30 s (bands at 178 k-points) on 16 vCPUs (AMD EPYC), summing to 78 s.", "PBEsol+U DFPT permittivity and Born charges with their ground state (20 atoms, 120 k-points, further k-points of its own for the field's response, spin-polarised): 3.4 min on 16 vCPUs (AMD EPYC).", "phonopy, phonon spectrum and thermal properties from given force constants (10 atoms): 6 s on 4 vCPUs (AMD EPYC).", "phonopy, phonon density of states from given force constants (10 atoms): 4 s on 4 vCPUs (AMD EPYC).", "phonopy, phonon dispersion from given force constants (10 atoms): 2 s on 4 vCPUs (AMD EPYC).", "Together these used 60 vCPU-hours."]}}